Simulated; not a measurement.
{"material": "monolayer SnS₂ on PtTe", "family": "contacts to monolayer semiconductors", "design": {"channel": "SnS2", "contact": "PtTe", "face": null}, "system": "monolayer SnS₂ on PtTe", "channel": "SnS₂", "contact": "PtTe", "contact_structure": "rhombohedral", "contact_face": "(0001)", "method": "One unstrained sheet on a slab of the contact, relaxed in r²SCAN+rVV10 by our DFT code, with 0.1 eV of Gaussian smearing, from a structure that the learned potential PET-MAD had chosen and relaxed. The free sheet's HSE06 band edges, with spin–orbit shifts from r²SCAN in VASP, are placed by the electrostatic potential at the sheet's innermost atoms. The values are the cells' weighted mean.", "check_against_measurements": {"summary": "Against published spectra of 18 monolayers on clean conductors (such as those of Bruix et al.), hole barriers were 0.20 eV off (root mean square, and 0.64 at worst), and the change from one channel to another 0.13 eV off, while three monolayer transistors' electron barriers (Xing et al. and Liu et al.) were 0.16 to 0.63 eV under the calculated ones. The change from one contact to another is much less sure: in those spectra it was 0.23 eV off, no better than predicting no change (0.20), and in devices, mostly of thicker flakes that were calculated as one sheet, it was 0.34 eV off against 0.42, a gain that rests on one laboratory's series, with only 5 of 14 large calculated changes measured at half their size or more. One more measured contact gave no result, as its relaxation didn't settle. A later comparison, with one spectrum each of MoSSe, WSSe, PtTe₂, phosphorene, arsenene and PbI₂ (such as that of Sakano et al.), was worse: their hole barriers were 0.38 eV off (0.73 for phosphorene), and a change of channel 0.41 eV, against 0.73 for predicting none. Beyond those, only the dichalcogenides of Mo and W, PtSe₂, InSe and GaSe were compared. The other properties, the metallic compounds and most of the other contacts weren't.", "properties": {"electron barrier": {"bar": "missed, with an error of 0.23 eV in a change of contact in spectra, against 0.20 for predicting no change, though it met the bar in devices and, over all the spectra, for a change of channel", "least_change_taken_as_resolved": "0.45 eV"}, "hole barrier": {"bar": "missed, with an error of 0.23 eV in a change of contact in spectra, against 0.20 for predicting no change, though it met the bar in devices and, over all the spectra, for a change of channel", "least_change_taken_as_resolved": "0.45 eV"}}, "failed": {"a barrier's change between two contacts, against spectra": "an error in a change of 0.23 eV, against a bar of 0.40 and 0.20 for predicting no change, though it beat that against devices"}}, "limits": "This is an ideal, clean and static contact to an undoped sheet, unlike a metal that is evaporated straight onto one. The free sheet's edges are moved rigidly, which leaves out the contact's screening of the gap and the mixing of their states. Barriers read from transistors can be far lower. Only pure Fe, Co and Ni have spin, and no charge density wave is looked for, though a contact's free top layer can relax into one. The sheet can shift one thin slab's work function by up to about 0.3 eV.", "definitions": "The electron barrier is the sheet's conduction edge less the Fermi level, and the hole barrier the Fermi level less its valence edge. The spacing is between the two facing planes of atoms. The work of separation parts the two without letting either relax.", "free_sheet": {"structure": "1T", "lattice_A": [3.655, 3.655], "ionisation_energy_eV": 7.399, "electron_affinity_eV": 4.935}, "values": {"electron_barrier_eV": 0.258, "hole_barrier_eV": 2.205, "work_function_of_slab_underside_eV": 4.789, "vacuum_level_change_on_adding_sheet_eV": 0.409, "rigid_work_of_separation_J_per_m2": 0.271, "spacing_between_outer_planes_A": 3.399}, "cells": [{"contact_thickness": "2 layers", "contact_strains": [0.0055, 0.0055], "area_A2": 219.84, "weight": 0.878, "values": {"electron_barrier_eV": 0.26, "hole_barrier_eV": 2.203, "work_function_of_slab_underside_eV": 4.808, "vacuum_level_change_on_adding_sheet_eV": 0.392, "rigid_work_of_separation_J_per_m2": 0.269, "spacing_between_outer_planes_A": 3.397}, "largest_force_eV_per_A": 0.005, "structure_from_learned_potential": {"cell_A": [[-1.828, -15.827, 0.0], [12.793, -9.496, 0.0], [0.0, 0.0, 31.018]], "symbols": ["Sn", "S", "S", "Sn", "S", "S", "Sn", "S", "S", "Sn", "S", "S", "Sn", "S", "S", "Sn", "S", "S", "Sn", "S", "S", "Sn", "S", "S", "Sn", "S", "S", "Sn", "S", "S", "Sn", "S", "S", "Sn", "S", "S", "Sn", "S", "S", "Sn", "S", "S", "Sn", "S", "S", "Sn", "S", "S", "Sn", "S", "S", "Sn", "S", "S", "Sn", "S", "S", "Te", "Te", "Te", "Te", "Te", "Te", "Te", "Te", "Te", "Te", "Te", "Te", "Te", "Te", "Te", "Te", "Pt", "Pt", "Pt", "Pt", "Pt", "Pt", "Pt", "Pt", "Pt", "Pt", "Pt", "Pt", "Pt", "Pt", "Pt", "Pt", "Pt", "Pt", "Pt", "Pt", "Pt", "Pt", "Pt", "Pt", "Pt", "Pt", "Pt", "Pt", "Pt", "Pt", "Pt", "Pt", "Te", "Te", "Te", "Te", "Te", "Te", "Te", "Te", "Te", "Te", "Te", "Te", "Te", "Te", "Te", "Te", "Te", "Te", "Te", "Te", "Te", "Te", "Te", "Te", "Te", "Te", "Te", "Te", "Te", "Te", "Te", "Te", "Pt", "Pt", "Pt", "Pt", "Pt", "Pt", "Pt", "Pt", "Pt", "Pt", "Pt", "Pt", "Pt", "Pt", "Pt", "Pt", "Pt", "Pt", "Pt", "Pt", "Pt", "Pt", "Pt", "Pt", "Pt", "Pt", "Pt", "Pt", "Pt", "Pt", "Pt", "Pt", "Te", "Te", "Te", "Te", "Te", "Te", "Te", "Te", "Te", "Te", "Te", "Te", "Te", "Te", "Te", "Te"], "positions_A": [[4.556, -32.207, 22.551], [4.554, -30.093, 24.017], [6.381, -31.155, 21.096], [2.743, -29.034, 22.534], [2.736, -26.927, 23.986], [4.6, -27.981, 21.072], [0.906, -25.878, 22.517], [0.901, -23.776, 24.012], [2.721, -24.812, 21.057], [10.055, -35.369, 22.554], [10.05, -33.261, 24.018], [11.869, -34.308, 21.051], [8.225, -32.212, 22.553], [8.238, -30.101, 24.012], [10.048, -31.164, 21.05], [6.401, -29.042, 22.583], [6.401, -26.916, 24.01], [8.224, -28.008, 21.056], [4.569, -25.869, 22.531], [4.577, -23.778, 24.01], [6.396, -24.821, 21.036], [2.738, -22.715, 22.583], [2.75, -20.59, 24.017], [4.556, -21.686, 21.069], [0.918, -19.534, 22.553], [0.914, -17.43, 24.001], [2.759, -18.497, 21.055], [11.873, -32.205, 22.555], [11.868, -30.086, 24.002], [13.711, -31.139, 21.098], [10.057, -29.045, 22.516], [10.048, -26.935, 23.986], [11.89, -27.981, 21.038], [8.217, -25.878, 22.53], [8.205, -23.767, 24.009], [10.03, -24.796, 21.072], [6.401, -22.713, 22.528], [6.398, -20.599, 23.985], [8.242, -21.642, 21.058], [4.573, -19.55, 22.532], [4.563, -17.434, 24.0], [6.385, -18.484, 21.037], [2.74, -16.379, 22.533], [2.741, -14.272, 24.0], [4.564, -15.303, 21.055], [0.919, -13.223, 22.55], [0.925, -11.102, 24.001], [2.74, -12.17, 21.037], [11.871, -25.876, 22.532], [11.882, -23.779, 24.017], [13.691, -24.835, 21.053], [10.048, -22.706, 22.585], [10.046, -20.584, 24.012], [11.886, -21.668, 21.097], [8.224, -19.536, 22.517], [8.218, -17.446, 24.001], [10.064, -18.487, 21.051], [8.225, -18.999, 17.768], [5.027, -16.639, 17.748], [1.841, -14.235, 17.749], [-1.39, -11.861, 17.704], [8.696, -15.025, 17.704], [5.459, -12.676, 17.737], [2.287, -10.284, 17.769], [-0.915, -7.915, 17.751], [9.118, -11.068, 17.747], [5.958, -8.695, 17.747], [2.741, -6.35, 17.702], [-0.465, -3.957, 17.769], [9.591, -7.146, 17.746], [6.394, -4.723, 17.739], [3.179, -2.366, 17.747], [0.021, -0.012, 17.737], [6.86, -20.846, 16.534], [3.634, -18.461, 16.511], [0.47, -16.078, 16.511], [10.048, -23.234, 16.514], [7.314, -16.894, 16.526], [4.114, -14.531, 16.511], [0.918, -12.126, 16.527], [10.493, -19.241, 16.509], [7.75, -12.916, 16.514], [4.568, -10.543, 16.533], [1.361, -8.2, 16.51], [10.986, -15.298, 16.51], [8.222, -8.971, 16.495], [5.042, -6.588, 16.514], [1.814, -4.22, 16.525], [11.412, -11.349, 16.534], [9.593, -17.134, 15.026], [6.398, -14.78, 15.029], [3.201, -12.398, 15.049], [-0.013, -10.028, 15.026], [10.043, -13.185, 15.038], [6.839, -10.812, 15.025], [3.658, -8.438, 15.038], [0.463, -6.074, 15.026], [10.509, -9.243, 15.025], [7.315, -6.85, 15.026], [4.099, -4.484, 15.029], [0.907, -2.105, 15.048], [9.134, -21.11, 15.038], [5.934, -18.734, 15.049], [2.738, -16.355, 15.014], [-0.456, -13.971, 15.029], [8.22, -18.993, 13.81], [5.029, -16.627, 13.796], [1.83, -14.235, 13.796], [-1.38, -11.871, 13.788], [8.681, -15.029, 13.788], [5.477, -12.668, 13.799], [2.284, -10.288, 13.811], [-0.916, -7.913, 13.791], [9.128, -11.081, 13.794], [5.939, -8.696, 13.793], [2.743, -6.335, 13.788], [-0.459, -3.954, 13.811], [9.598, -7.127, 13.794], [6.39, -4.742, 13.8], [3.185, -2.373, 13.796], [0.004, 0.002, 13.799], [6.854, -20.84, 10.95], [3.655, -18.465, 10.95], [0.457, -16.091, 10.95], [10.052, -23.214, 10.95], [7.31, -16.883, 10.95], [4.112, -14.508, 10.95], [0.914, -12.134, 10.95], [10.509, -19.257, 10.95], [7.767, -12.926, 10.95], [4.569, -10.552, 10.95], [1.371, -8.178, 10.95], [10.966, -15.3, 10.95], [8.224, -8.969, 10.95], [5.026, -6.595, 10.95], [1.828, -4.221, 10.95], [11.422, -11.343, 10.95], [7.31, -6.859, 9.706], [4.112, -4.484, 9.706], [0.914, -2.11, 9.706], [10.509, -9.233, 9.706], [5.94, -18.729, 9.706], [2.741, -16.355, 9.706], [-0.457, -13.981, 9.706], [9.138, -21.103, 9.706], [6.397, -14.772, 9.706], [3.198, -12.398, 9.706], [0.0, -10.024, 9.706], [9.595, -17.146, 9.706], [6.854, -10.816, 9.706], [3.655, -8.441, 9.706], [0.457, -6.067, 9.706], [10.052, -13.19, 9.706], [8.224, -18.993, 8.219], [5.026, -16.619, 8.219], [1.828, -14.245, 8.219], [-1.371, -11.871, 8.219], [8.681, -15.036, 8.219], [5.483, -12.662, 8.219], [2.284, -10.288, 8.219], [-0.914, -7.914, 8.219], [9.138, -11.079, 8.219], [5.94, -8.705, 8.219], [2.741, -6.331, 8.219], [-0.457, -3.957, 8.219], [9.595, -7.122, 8.219], [6.397, -4.748, 8.219], [3.198, -2.374, 8.219], [0.0, 0.0, 8.219], [6.854, -20.84, 7.0], [3.655, -18.465, 7.0], [0.457, -16.091, 7.0], [10.052, -23.214, 7.0], [7.31, -16.883, 7.0], [4.112, -14.508, 7.0], [0.914, -12.134, 7.0], [10.509, -19.257, 7.0], [7.767, -12.926, 7.0], [4.569, -10.552, 7.0], [1.371, -8.178, 7.0], [10.966, -15.3, 7.0], [8.224, -8.969, 7.0], [5.026, -6.595, 7.0], [1.828, -4.221, 7.0], [11.422, -11.343, 7.0]]}, "structure_after_dft": {"cell_A": [[-1.828, -15.827, 0.0], [12.793, -9.496, 0.0], [0.0, 0.0, 31.018]], "symbols": ["Sn", "S", "S", "Sn", "S", "S", "Sn", "S", "S", "Sn", "S", "S", "Sn", "S", "S", "Sn", "S", "S", "Sn", "S", "S", "Sn", "S", "S", "Sn", "S", "S", "Sn", "S", "S", "Sn", "S", "S", "Sn", "S", "S", "Sn", "S", "S", "Sn", "S", "S", "Sn", "S", "S", "Sn", "S", "S", "Sn", "S", "S", "Sn", "S", "S", "Sn", "S", "S", "Te", "Te", "Te", "Te", "Te", "Te", "Te", "Te", "Te", "Te", "Te", "Te", "Te", "Te", "Te", "Te", "Pt", "Pt", "Pt", "Pt", "Pt", "Pt", "Pt", "Pt", "Pt", "Pt", "Pt", "Pt", "Pt", "Pt", "Pt", "Pt", "Pt", "Pt", "Pt", "Pt", "Pt", "Pt", "Pt", "Pt", "Pt", "Pt", "Pt", "Pt", "Pt", "Pt", "Pt", "Pt", "Te", "Te", "Te", "Te", "Te", "Te", "Te", "Te", "Te", "Te", "Te", "Te", "Te", "Te", "Te", "Te", "Te", "Te", "Te", "Te", "Te", "Te", "Te", "Te", "Te", "Te", "Te", "Te", "Te", "Te", "Te", "Te", "Pt", "Pt", "Pt", "Pt", "Pt", "Pt", "Pt", "Pt", "Pt", "Pt", "Pt", "Pt", "Pt", "Pt", "Pt", "Pt", "Pt", "Pt", "Pt", "Pt", "Pt", "Pt", "Pt", "Pt", "Pt", "Pt", "Pt", "Pt", "Pt", "Pt", "Pt", "Pt", "Te", "Te", "Te", "Te", "Te", "Te", "Te", "Te", "Te", "Te", "Te", "Te", "Te", "Te", "Te", "Te"], "positions_A": [[4.558, -32.208, 22.54], [4.559, -30.091, 24.004], [6.374, -31.16, 21.079], [2.741, -29.037, 22.525], [2.74, -26.93, 23.982], [4.595, -27.979, 21.062], [0.908, -25.878, 22.512], [0.902, -23.768, 23.996], [2.72, -24.817, 21.05], [10.054, -35.37, 22.529], [10.049, -33.263, 23.997], [11.873, -34.309, 21.043], [8.223, -32.213, 22.529], [8.228, -30.105, 23.995], [10.045, -31.159, 21.042], [6.399, -29.042, 22.552], [6.404, -26.923, 23.997], [8.227, -28.006, 21.05], [4.569, -25.872, 22.52], [4.57, -23.779, 23.997], [6.394, -24.821, 21.036], [2.738, -22.715, 22.552], [2.749, -20.597, 24.004], [4.561, -21.685, 21.061], [0.916, -19.538, 22.54], [0.918, -17.435, 23.993], [2.759, -18.498, 21.051], [11.872, -32.205, 22.53], [11.867, -30.092, 23.992], [13.709, -31.132, 21.08], [10.053, -29.045, 22.511], [10.048, -26.932, 23.982], [11.886, -27.98, 21.042], [8.217, -25.877, 22.52], [8.209, -23.762, 23.998], [10.027, -24.802, 21.062], [6.397, -22.715, 22.52], [6.395, -20.602, 23.982], [8.236, -21.641, 21.051], [4.571, -19.55, 22.524], [4.564, -17.43, 23.993], [6.385, -18.486, 21.042], [2.739, -16.38, 22.518], [2.736, -14.275, 23.993], [4.563, -15.303, 21.052], [0.917, -13.222, 22.539], [0.921, -11.098, 23.991], [2.741, -12.169, 21.041], [11.872, -25.878, 22.524], [11.876, -23.777, 24.004], [13.689, -24.836, 21.05], [10.048, -22.708, 22.552], [10.054, -20.592, 23.996], [11.893, -21.672, 21.079], [8.223, -19.541, 22.512], [8.223, -17.446, 23.991], [10.059, -18.492, 21.042], [8.224, -18.995, 17.682], [5.024, -16.636, 17.662], [1.84, -14.238, 17.663], [-1.392, -11.857, 17.614], [8.7, -15.025, 17.614], [5.46, -12.676, 17.649], [2.283, -10.286, 17.683], [-0.916, -7.915, 17.674], [9.121, -11.064, 17.666], [5.96, -8.7, 17.665], [2.738, -6.354, 17.612], [-0.461, -3.959, 17.683], [9.586, -7.145, 17.664], [6.392, -4.724, 17.651], [3.182, -2.365, 17.663], [0.022, -0.011, 17.649], [6.859, -20.843, 16.461], [3.636, -18.46, 16.431], [0.47, -16.08, 16.43], [10.044, -23.229, 16.443], [7.312, -16.889, 16.45], [4.113, -14.528, 16.432], [0.916, -12.13, 16.451], [10.494, -19.235, 16.431], [7.755, -12.913, 16.442], [4.566, -10.543, 16.46], [1.356, -8.201, 16.432], [10.989, -15.3, 16.432], [8.222, -8.97, 16.416], [5.041, -6.592, 16.442], [1.819, -4.219, 16.45], [11.414, -11.349, 16.461], [9.59, -17.131, 14.97], [6.402, -14.776, 14.977], [3.202, -12.398, 14.992], [-0.014, -10.035, 14.971], [10.046, -13.19, 14.985], [6.84, -10.814, 14.972], [3.655, -8.438, 14.985], [0.471, -6.073, 14.971], [10.511, -9.244, 14.973], [7.317, -6.85, 14.973], [4.103, -4.49, 14.977], [0.909, -2.106, 14.991], [9.138, -21.107, 14.985], [5.936, -18.734, 14.992], [2.74, -16.356, 14.957], [-0.46, -13.973, 14.977], [8.221, -18.994, 13.748], [5.033, -16.624, 13.736], [1.826, -14.236, 13.736], [-1.38, -11.874, 13.72], [8.68, -15.028, 13.72], [5.477, -12.667, 13.734], [2.285, -10.289, 13.748], [-0.915, -7.914, 13.736], [9.132, -11.083, 13.737], [5.938, -8.699, 13.736], [2.746, -6.336, 13.719], [-0.459, -3.956, 13.748], [9.599, -7.126, 13.736], [6.393, -4.743, 13.735], [3.188, -2.38, 13.736], [0.004, -0.001, 13.734], [6.854, -20.84, 11.012], [3.655, -18.465, 11.012], [0.457, -16.091, 11.012], [10.052, -23.214, 11.012], [7.31, -16.883, 11.012], [4.112, -14.508, 11.012], [0.914, -12.134, 11.012], [10.509, -19.257, 11.012], [7.767, -12.926, 11.012], [4.569, -10.552, 11.012], [1.371, -8.178, 11.012], [10.966, -15.3, 11.012], [8.224, -8.969, 11.012], [5.026, -6.595, 11.012], [1.828, -4.221, 11.012], [11.422, -11.343, 11.012], [7.31, -6.859, 9.771], [4.112, -4.484, 9.771], [0.914, -2.11, 9.771], [10.509, -9.233, 9.771], [5.94, -18.729, 9.771], [2.741, -16.355, 9.771], [-0.457, -13.981, 9.771], [9.138, -21.103, 9.771], [6.397, -14.772, 9.771], [3.198, -12.398, 9.771], [0.0, -10.024, 9.771], [9.595, -17.146, 9.771], [6.854, -10.816, 9.771], [3.655, -8.441, 9.771], [0.457, -6.067, 9.771], [10.052, -13.19, 9.771], [8.224, -18.993, 8.314], [5.026, -16.619, 8.314], [1.828, -14.245, 8.314], [-1.371, -11.871, 8.314], [8.681, -15.036, 8.314], [5.483, -12.662, 8.314], [2.284, -10.288, 8.314], [-0.914, -7.914, 8.314], [9.138, -11.079, 8.314], [5.94, -8.705, 8.314], [2.741, -6.331, 8.314], [-0.457, -3.957, 8.314], [9.595, -7.122, 8.314], [6.397, -4.748, 8.314], [3.198, -2.374, 8.314], [0.0, 0.0, 8.314], [6.854, -20.84, 7.088], [3.655, -18.465, 7.088], [0.457, -16.091, 7.088], [10.052, -23.214, 7.088], [7.31, -16.883, 7.088], [4.112, -14.508, 7.088], [0.914, -12.134, 7.088], [10.509, -19.257, 7.088], [7.767, -12.926, 7.088], [4.569, -10.552, 7.088], [1.371, -8.178, 7.088], [10.966, -15.3, 7.088], [8.224, -8.969, 7.088], [5.026, -6.595, 7.088], [1.828, -4.221, 7.088], [11.422, -11.343, 7.088]]}}, {"contact_thickness": "2 layers", "contact_strains": [-0.0396, -0.0396], "area_A2": 150.42, "weight": 0.122, "values": {"electron_barrier_eV": 0.242, "hole_barrier_eV": 2.222, "work_function_of_slab_underside_eV": 4.656, "vacuum_level_change_on_adding_sheet_eV": 0.525, "rigid_work_of_separation_J_per_m2": 0.285, "spacing_between_outer_planes_A": 3.409}, "largest_force_eV_per_A": 0.005, "structure_from_learned_potential": {"cell_A": [[-3.655, 12.662, 0.0], [-9.138, -9.496, 0.0], [0.0, 0.0, 31.919]], "symbols": ["Sn", "S", "S", "Sn", "S", "S", "Sn", "S", "S", "Sn", "S", "S", "Sn", "S", "S", "Sn", "S", "S", "Sn", "S", "S", "Sn", "S", "S", "Sn", "S", "S", "Sn", "S", "S", "Sn", "S", "S", "Sn", "S", "S", "Sn", "S", "S", "Te", "Te", "Te", "Te", "Te", "Te", "Te", "Te", "Te", "Te", "Te", "Te", "Pt", "Pt", "Pt", "Pt", "Pt", "Pt", "Pt", "Pt", "Pt", "Pt", "Pt", "Pt", "Pt", "Pt", "Pt", "Pt", "Pt", "Pt", "Pt", "Pt", "Pt", "Pt", "Pt", "Pt", "Te", "Te", "Te", "Te", "Te", "Te", "Te", "Te", "Te", "Te", "Te", "Te", "Te", "Te", "Te", "Te", "Te", "Te", "Te", "Te", "Te", "Te", "Te", "Te", "Pt", "Pt", "Pt", "Pt", "Pt", "Pt", "Pt", "Pt", "Pt", "Pt", "Pt", "Pt", "Pt", "Pt", "Pt", "Pt", "Pt", "Pt", "Pt", "Pt", "Pt", "Pt", "Pt", "Pt", "Te", "Te", "Te", "Te", "Te", "Te", "Te", "Te", "Te", "Te", "Te", "Te"], "positions_A": [[-15.436, -0.528, 23.372], [-15.443, 1.581, 24.831], [-13.577, 0.54, 21.932], [-17.258, 2.623, 23.362], [-17.243, 4.739, 24.816], [-15.422, 3.677, 21.864], [-19.082, 5.786, 23.386], [-19.084, 7.914, 24.83], [-17.274, 6.848, 21.866], [-13.598, 2.641, 23.386], [-13.612, 4.758, 24.814], [-11.733, 3.675, 21.922], [-15.434, 5.797, 23.326], [-15.449, 7.89, 24.823], [-13.61, 6.868, 21.868], [-17.269, 8.966, 23.367], [-17.296, 11.066, 24.867], [-15.446, 10.061, 21.94], [-11.772, 5.801, 23.357], [-11.776, 7.89, 24.836], [-9.944, 6.844, 21.872], [-13.618, 8.962, 23.402], [-13.613, 11.047, 24.919], [-11.812, 10.024, 21.94], [-15.438, 12.136, 23.481], [-15.45, 14.263, 24.907], [-13.6, 13.177, 22.011], [-8.116, 5.796, 23.363], [-8.124, 7.903, 24.826], [-6.292, 6.868, 21.875], [-9.954, 8.955, 23.374], [-9.926, 11.047, 24.866], [-8.136, 10.01, 21.878], [-11.779, 12.116, 23.48], [-11.749, 14.248, 24.908], [-9.979, 13.144, 21.93], [-13.592, 15.295, 23.466], [-13.596, 17.434, 24.854], [-11.769, 16.315, 21.921], [-0.03, -0.028, 18.563], [-1.779, 6.315, 18.552], [-2.732, 2.639, 18.614], [-3.644, -1.056, 18.574], [-4.558, -4.748, 18.543], [-4.559, 8.912, 18.533], [-5.486, 5.265, 18.566], [-6.405, 1.628, 18.56], [-7.263, -2.072, 18.534], [-8.21, -5.79, 18.568], [-9.183, 4.24, 18.535], [-10.054, 0.528, 18.505], [-10.694, 2.643, 17.164], [-8.786, -3.678, 17.177], [-0.611, 2.113, 17.22], [-1.526, -1.623, 17.184], [-6.096, 7.352, 17.156], [-2.422, 8.408, 17.16], [-3.34, 4.734, 17.214], [-4.256, 1.066, 17.22], [-5.141, -2.633, 17.163], [-6.1, -6.308, 17.158], [-7.036, 3.715, 17.176], [-7.9, 0.028, 17.163], [-2.127, 0.52, 15.668], [-3.95, 6.825, 15.622], [-4.88, 3.17, 15.66], [-5.76, -0.507, 15.631], [-6.674, -4.197, 15.6], [-3.029, -3.191, 15.603], [-7.635, 5.805, 15.595], [-8.55, 2.13, 15.615], [-9.413, -1.574, 15.615], [-1.2, 4.227, 15.661], [-7.636, -7.899, 15.627], [-12.189, 1.03, 15.619], [-0.008, -0.009, 14.269], [-1.804, 6.324, 14.262], [-2.734, 2.638, 14.305], [-3.631, -1.057, 14.263], [-4.56, -4.748, 14.211], [-4.552, 8.934, 14.236], [-5.488, 5.259, 14.251], [-6.399, 1.598, 14.266], [-7.28, -2.082, 14.237], [-8.221, -5.784, 14.256], [-9.169, 4.228, 14.233], [-10.051, 0.527, 14.24], [-10.661, 2.638, 11.31], [-8.833, -3.693, 11.31], [-0.609, 2.11, 11.31], [-1.523, -1.583, 11.31], [-6.092, 7.386, 11.31], [-2.437, 8.441, 11.31], [-3.351, 4.748, 11.31], [-4.264, 1.055, 11.31], [-5.178, -2.638, 11.31], [-6.092, -6.331, 11.31], [-7.006, 3.693, 11.31], [-7.92, 0.0, 11.31], [-8.529, 2.11, 9.929], [-6.701, -4.221, 9.929], [-11.27, 4.748, 9.929], [-3.046, 10.552, 9.929], [-3.96, 6.859, 9.929], [-9.443, -1.583, 9.929], [-1.218, 4.221, 9.929], [-2.132, 0.528, 9.929], [-3.046, -3.166, 9.929], [-7.615, 5.803, 9.929], [-4.874, 3.166, 9.929], [-5.787, -0.528, 9.929], [0.0, 0.0, 8.376], [-1.828, 6.331, 8.376], [-2.741, 2.638, 8.376], [-3.655, -1.055, 8.376], [-4.569, -4.748, 8.376], [-4.569, 8.969, 8.376], [-5.483, 5.276, 8.376], [-6.397, 1.583, 8.376], [-7.31, -2.11, 8.376], [-8.224, -5.803, 8.376], [-9.138, 4.221, 8.376], [-10.052, 0.528, 8.376], [-10.661, 2.638, 7.0], [-8.833, -3.693, 7.0], [-0.609, 2.11, 7.0], [-1.523, -1.583, 7.0], [-6.092, 7.386, 7.0], [-2.437, 8.441, 7.0], [-3.351, 4.748, 7.0], [-4.264, 1.055, 7.0], [-5.178, -2.638, 7.0], [-6.092, -6.331, 7.0], [-7.006, 3.693, 7.0], [-7.92, 0.0, 7.0]]}, "structure_after_dft": {"cell_A": [[-3.655, 12.662, 0.0], [-9.138, -9.496, 0.0], [0.0, 0.0, 31.919]], "symbols": ["Sn", "S", "S", "Sn", "S", "S", "Sn", "S", "S", "Sn", "S", "S", "Sn", "S", "S", "Sn", "S", "S", "Sn", "S", "S", "Sn", "S", "S", "Sn", "S", "S", "Sn", "S", "S", "Sn", "S", "S", "Sn", "S", "S", "Sn", "S", "S", "Te", "Te", "Te", "Te", "Te", "Te", "Te", "Te", "Te", "Te", "Te", "Te", "Pt", "Pt", "Pt", "Pt", "Pt", "Pt", "Pt", "Pt", "Pt", "Pt", "Pt", "Pt", "Pt", "Pt", "Pt", "Pt", "Pt", "Pt", "Pt", "Pt", "Pt", "Pt", "Pt", "Pt", "Te", "Te", "Te", "Te", "Te", "Te", "Te", "Te", "Te", "Te", "Te", "Te", "Te", "Te", "Te", "Te", "Te", "Te", "Te", "Te", "Te", "Te", "Te", "Te", "Pt", "Pt", "Pt", "Pt", "Pt", "Pt", "Pt", "Pt", "Pt", "Pt", "Pt", "Pt", "Pt", "Pt", "Pt", "Pt", "Pt", "Pt", "Pt", "Pt", "Pt", "Pt", "Pt", "Pt", "Te", "Te", "Te", "Te", "Te", "Te", "Te", "Te", "Te", "Te", "Te", "Te"], "positions_A": [[-15.438, -0.53, 23.322], [-15.443, 1.574, 24.796], [-13.584, 0.545, 21.886], [-17.261, 2.622, 23.327], [-17.25, 4.736, 24.79], [-15.426, 3.682, 21.845], [-19.082, 5.788, 23.347], [-19.087, 7.916, 24.794], [-17.266, 6.85, 21.847], [-13.601, 2.639, 23.348], [-13.605, 4.751, 24.789], [-11.742, 3.678, 21.883], [-15.434, 5.795, 23.308], [-15.446, 7.897, 24.797], [-13.611, 6.86, 21.85], [-17.268, 8.966, 23.331], [-17.29, 11.073, 24.82], [-15.446, 10.051, 21.898], [-11.772, 5.797, 23.324], [-11.771, 7.892, 24.8], [-9.948, 6.84, 21.836], [-13.616, 8.959, 23.362], [-13.613, 11.055, 24.862], [-11.814, 10.016, 21.893], [-15.439, 12.134, 23.411], [-15.441, 14.255, 24.852], [-13.6, 13.177, 21.947], [-8.116, 5.796, 23.315], [-8.123, 7.903, 24.784], [-6.288, 6.865, 21.838], [-9.954, 8.952, 23.325], [-9.936, 11.046, 24.819], [-8.138, 10.014, 21.84], [-11.779, 12.116, 23.41], [-11.757, 14.241, 24.852], [-9.97, 13.15, 21.889], [-13.593, 15.294, 23.398], [-13.59, 17.424, 24.81], [-11.761, 16.317, 21.877], [-0.024, -0.017, 18.466], [-1.8, 6.316, 18.452], [-2.74, 2.637, 18.512], [-3.647, -1.066, 18.484], [-4.565, -4.75, 18.471], [-4.573, 8.923, 18.447], [-5.499, 5.268, 18.478], [-6.407, 1.613, 18.46], [-7.273, -2.091, 18.443], [-8.212, -5.79, 18.48], [-9.174, 4.243, 18.451], [-10.059, 0.527, 18.407], [-10.685, 2.65, 17.102], [-8.805, -3.685, 17.112], [-0.613, 2.119, 17.148], [-1.527, -1.61, 17.12], [-6.105, 7.36, 17.098], [-2.438, 8.416, 17.098], [-3.357, 4.735, 17.142], [-4.257, 1.056, 17.149], [-5.149, -2.641, 17.103], [-6.099, -6.309, 17.1], [-7.033, 3.709, 17.112], [-7.906, 0.013, 17.1], [-2.127, 0.523, 15.588], [-3.964, 6.832, 15.553], [-4.885, 3.159, 15.581], [-5.768, -0.521, 15.56], [-6.688, -4.204, 15.536], [-3.033, -3.184, 15.538], [-7.635, 5.802, 15.532], [-8.545, 2.118, 15.549], [-9.431, -1.58, 15.549], [-1.217, 4.227, 15.582], [-7.632, -7.898, 15.557], [-12.188, 1.041, 15.552], [-0.006, -0.002, 14.205], [-1.823, 6.326, 14.198], [-2.743, 2.636, 14.231], [-3.637, -1.056, 14.203], [-4.566, -4.748, 14.169], [-4.558, 8.947, 14.182], [-5.492, 5.256, 14.194], [-6.402, 1.584, 14.202], [-7.297, -2.092, 14.182], [-8.232, -5.787, 14.198], [-9.163, 4.221, 14.181], [-10.055, 0.526, 14.18], [-10.661, 2.638, 11.387], [-8.833, -3.693, 11.387], [-0.609, 2.11, 11.387], [-1.523, -1.583, 11.387], [-6.092, 7.386, 11.387], [-2.437, 8.441, 11.387], [-3.351, 4.748, 11.387], [-4.264, 1.055, 11.387], [-5.178, -2.638, 11.387], [-6.092, -6.331, 11.387], [-7.006, 3.693, 11.387], [-7.92, 0.0, 11.387], [-8.529, 2.11, 10.024], [-6.701, -4.221, 10.024], [-11.27, 4.748, 10.024], [-3.046, 10.552, 10.024], [-3.96, 6.859, 10.024], [-9.443, -1.583, 10.024], [-1.218, 4.221, 10.024], [-2.132, 0.528, 10.024], [-3.046, -3.166, 10.024], [-7.615, 5.803, 10.024], [-4.874, 3.166, 10.024], [-5.787, -0.528, 10.024], [0.0, 0.0, 8.477], [-1.828, 6.331, 8.477], [-2.741, 2.638, 8.477], [-3.655, -1.055, 8.477], [-4.569, -4.748, 8.477], [-4.569, 8.969, 8.477], [-5.483, 5.276, 8.477], [-6.397, 1.583, 8.477], [-7.31, -2.11, 8.477], [-8.224, -5.803, 8.477], [-9.138, 4.221, 8.477], [-10.052, 0.528, 8.477], [-10.661, 2.638, 7.119], [-8.833, -3.693, 7.119], [-0.609, 2.11, 7.119], [-1.523, -1.583, 7.119], [-6.092, 7.386, 7.119], [-2.437, 8.441, 7.119], [-3.351, 4.748, 7.119], [-4.264, 1.055, 7.119], [-5.178, -2.638, 7.119], [-6.092, -6.331, 7.119], [-7.006, 3.693, 7.119], [-7.92, 0.0, 7.119]]}}], "notes_on_the_results": {"notes": ["in the slab's own method the sheet's conduction edge lies at +0.03 eV from the Fermi level, so with 0.1 eV of smearing electrons enter that band and hold the Fermi level there; the electron barrier uses HSE06's edge with its spin–orbit shift, which lies at +0.23 eV from that one"]}, "run_times": ["starting structure from the learned potential PET-MAD, 2 runs (135 to 185 atoms): 50 to 60 s each on 16 vCPUs (AMD EPYC).", "r²SCAN+rVV10 relaxation in our DFT code, 2 runs (135 to 185 atoms): 739 to 4,280 s each on 60 vCPUs (AMD EPYC).", "r²SCAN+rVV10 single point in our DFT code, 2 runs (135 to 185 atoms): 387 to 839 s each on 60 vCPUs (AMD EPYC, Intel Xeon).", "r²SCAN+rVV10 single points on the whole and its two parts in our DFT code, 2 runs (135 to 185 atoms): 239 to 751 s each on 60 vCPUs (AMD EPYC)."]}